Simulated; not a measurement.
{"material": "perovskite CaTiO₃ with 1 Sc for Ti and 1 F for O in 8 formula units, in the lowest arrangement found, stress-free", "wanted": "its permittivity, soft modes and gap, as a capacitor's dielectric", "series": ["perovskite ATiO₃ with 1 Sc for Ti and 1 F for O in 8 formula units, in the lowest arrangement found, stress-free: A changes", "perovskite CaTiO₃ with 1 M for Ti and 1 F for O in 8 formula units, in the lowest arrangement found, stress-free: M changes", "perovskite CaTiO₃ with 1 Sc for Ti in 8 formula units, made neutral, in the lowest arrangement found, stress-free: what makes it neutral changes"], "method": "Plane-wave PAW DFT in VASP 6.6.1 (a patched build, r10), at 0 K and without spin, in a neutral periodic cell, Ca₈Ti₇ScO₂₃F. It has a cutoff of 600 eV, mostly the GW potentials, a correction for Pulay stress, and 8 k-points, moved a quarter of a step off Γ. The learned potential PET-MAD relaxed all 3 distinct arrangements of the added and missing atoms. It then searched for distortions from 40 shaken starts, and PBEsol relaxed its lowest 3 minima and went on from the lowest. Each functional relaxed the atoms and the lattice itself, and went on downhill wherever a vibration at Γ was unstable, alone or with a strain, whose stiffness was taken from the learned potential. So only distortions with this cell's period were tried. PBEsol then relaxed the cell again from forms in which some or all of its oppositely polarised chains of octahedra were made parallel. None ended in another form of this phase that was clearly lower. Force constants are by central differences: along all 117 directions in PBEsol, and along the soft and polar ones (19 in r²SCAN+rVV10 and 24 in the LDA) in the others, with PBEsol's between the rest. Optical permittivities and Born charges are by perturbation theory, which VASP doesn't have for meta-GGAs. So each permittivity that is labelled r²SCAN+rVV10 has that functional's structure and forces, but PBEsol's optical part and Born charges on that structure. For fields of 1 MV/cm, the atoms are relaxed at fixed strain under the field's forces on their zero-field Born charges, with the symmetry that the field leaves. Gaps are on a finer mesh through Γ. A hybrid's is for the r²SCAN+rVV10 structure, as PBEsol's gap there plus the hybrid's change from it on a coarse mesh. The dielectric-dependent hybrid is PBE0 with its share of exact exchange set to 1 over PBEsol's mean optical permittivity there.", "definitions": "Permittivities are relative and at fixed strain, for one domain with classical ions at 0 K, and have no part from moving walls, hopping defects or carriers. a, b and c are the conventional axes of the ideal perovskite structure, as this cell deforms them. Where it shears them, values along a, b and c are along the three perpendicular directions that lie nearest to them. A mean is a third of the trace. A numerical range is for every force constant being 0.1 eV/Å² stiffer or softer, and a permittivity is given as over a value where a direction that carries a dipole is too flat to resolve. The permittivity between two fields is the change in electric displacement over the change in field, each applied to the relaxed cell. An axis's soft mode is the lowest transverse vibration that gives at least a tenth of the ions' permittivity along it, or else the one that gives most. Where several give about a tenth, a slight change in the forces can change which that is. A negative frequency is an imaginary one. A polar distortion is one that allows a polarisation which the ions on their ideal sites wouldn't, and may be only a dopant's off-centring. Shifts are from the nearest ideal sites, less the anions' mean shift. Their polarisation has no part from the electrons, and includes that of the atoms that move around a dopant or vacancy, which isn't ferroelectricity. Space groups hold within 0.012 Å, and coordinations are Hoppe's effective ones. A cell's framework is the bonds of the cations on Ti's sites, up to 1.3 times each one's mean length. The cell counts as its phase while it keeps most of the ideal framework's bonds, gains few others, and keeps roughly its shape, so it may be tilted, distorted, or rebuilt around a dopant.", "known_errors": ["Against measurements, where the first method is judged by marks that were set beforehand. In these checks alone, a cell with any polar distortion counts as having a 1/ε of 0, since none of the measured crystals is ferroelectric.", "1/ε of titanates and KTaO₃ at room temperature, in r²SCAN+rVV10, PBEsol and the LDA: 5 values are off by a mean 46%, 61% and 32%, or with signs −43%, −61% and −12% (mark 20%). That misses. Scored again afterwards, with each polar cell's own permittivity: 5 values are off by a mean 36%, 42% and 32%, or with signs −33%, −41% and −12%.", "1/ε of rutile, titanates and BaZrO₃ under 50 K, in r²SCAN+rVV10, PBEsol and the LDA: 6 values are off by a mean 32%, 49% and 31%, or with signs −27%, −49% and −2.7% (mark 20%). That misses.", "1/ε between undoped oxides or their axes, in r²SCAN+rVV10, PBEsol and the LDA: 20 changes are off by 23%, 24% and 26% of their mean size (mark 50%); the sign is right in 20, 20 and 20 of 20 (mark 80%). That passes. Scored again afterwards, with each polar cell's own permittivity: 20 changes are off by 24%, 26% and 26% of their mean size; the sign is right in 20, 19 and 20 of 20.", "1/ε with doping or alloying, in rutile, perovskites and MgO, where Al in rutile has only a sign, in r²SCAN+rVV10, PBEsol and the LDA: 7 changes are off by 132%, 122% and 136% of their mean size (mark 50%); the sign is right in 8, 5 and 7 of 10 (mark 80%). That misses. Scored again afterwards, with each polar cell's own permittivity: 7 changes are off by 62%, 72% and 63% of their mean size; the sign is right in 8, 6 and 7 of 10.", "Whether a crystal, alloy or strained film is ferroelectric when cold, in r²SCAN+rVV10, PBEsol and the LDA: it's right in 17, 15 and 17 of 19 (mark 80%). That passes.", "SrTiO₃'s permittivity between ±1 MV/cm at room temperature, from a fit that is probably extrapolated, and which of two directions in rutile a field lowers more, in r²SCAN+rVV10, PBEsol and the LDA: 1 value is off by 39%, 54% and 17%, or with signs 39%, 54% and 17% (mark 30%); the sign is right in 1, 1 and 1 of 1 (mark 100%). That misses.", "Undoped oxides' soft modes at room temperature, in r²SCAN+rVV10, PBEsol and the LDA: 11 values are off by a mean 17%, 27% and 15%, or with signs −14%, −27% and −9% (mark 15%). That misses.", "Undoped oxides' lattice constants at room temperature, in r²SCAN+rVV10, PBEsol and the LDA: 12 values are off by a mean 0.2%, 0.3% and 1.2%, or with signs −0.2%, −0.3% and −1.2% (mark 0.5%). That passes.", "Undoped oxides' optical permittivity, which for the first method is PBEsol's on its structure, in r²SCAN+rVV10, PBEsol and the LDA: 7 values are off by a mean 15%, 16% and 15%, or with signs 15%, 16% and 15% (mark 10%). That misses.", "Undoped oxides' gaps, mostly optical ones, in HSE06, the dielectric-dependent hybrid, r²SCAN+rVV10, PBEsol and the LDA: 18 values are off by a mean 8%, 6%, 29%, 42% and 40%, or with signs −2.6%, 3.0%, −29%, −42% and −40% (mark 10%); 11 changes are off by 38%, 20%, 38%, 48% and 43% of their mean size (mark 50%); the sign is right in 10, 11, 10, 9 and 10 of 11 (mark 80%). That passes.", "Undoped CaTiO₃'s permittivity in r²SCAN+rVV10 is about 290 to 590 along its axes, against a measured 170 at room temperature (quoted by Železný and others).", "A ferroelectric cell's permittivity is that of one frozen domain. So a dopant or strain that makes it more polar can lower it here, and yet raise it at room temperature, by bringing the Curie point nearer. No such permittivity has a check against measurements.", "A finer k-mesh moved a soft mode's force constant by up to 0.1 eV/Å² in rutile, anatase and SrTiO₃, which is about 3% of a permittivity of 100, and 30% of one of 1,000. Equivalent axes can differ by as much. Four cases were repeated whole on finer meshes, which moved their gaps by under 1%.", "In the first 63 repeats in Quantum ESPRESSO, with other potentials, PBEsol's 1/ε differed by a median 3%. Soft crystals differed more: KTaO₃'s permittivity was about 330 here and 2,500 there, and BaO's 109 and 75.", "A doped cell is one arrangement, and not an average over them. So the arrangement, and the cell's shape, can decide the sign of a change, and of a trend with the share.", "The learned potential slightly favours polar forms. Of the first 135 cells that were searched again from another seed, two ended lower, by 1 and 4 meV per formula unit. "], "doubts": ["Some of these results are doubtful; see the notes after them."], "static_permittivity_along_a_b_c": {"r²SCAN+rVV10": [130, 128, 236], "PBEsol": [142, 103, 220], "LDA": [105, 201, 211]}, "mean_static_permittivity": {"r²SCAN+rVV10": 165, "PBEsol": 155, "LDA": 172}, "principal_static_permittivities": {"r²SCAN+rVV10": [118, 137, 239], "PBEsol": [98.3, 142, 225], "LDA": [105, 171, 242]}, "optical_permittivity_along_a_b_c": {"PBEsol on the r²SCAN+rVV10 structure": [5.8, 5.6, 5.85], "PBEsol": [5.78, 5.55, 5.81], "LDA": [5.87, 5.71, 5.92]}, "along c (the most polarisable axis in PBEsol)": {"static_permittivity's_numerical_range": {"r²SCAN+rVV10": [211, 268], "PBEsol": [197, 250], "LDA": [190, 238]}, "permittivity_between_fields_of_±1_MV_per_cm": {"r²SCAN+rVV10": 159, "PBEsol": 168, "LDA": 131}, "polarisation_gained_in_each_field_uC_per_cm2": {"r²SCAN+rVV10": [10.36, 17.61], "PBEsol": [9.83, 19.77], "LDA": [11.02, 12.0]}, "energy_stored_in_each_field_J_per_cm3": {"r²SCAN+rVV10": [4.13, 5.39], "PBEsol": [3.89, 5.59], "LDA": [4.55, 4.78]}}, "soft_mode_along_a_b_c_per_cm": {"r²SCAN+rVV10": [89, 89, 78], "PBEsol": [85, 85, 73], "LDA": [110, 69, 69]}, "its_share_of_the_ions'_permittivity": {"r²SCAN+rVV10": [0.29, 0.1, 0.55], "PBEsol": [0.36, 0.21, 0.52], "LDA": [0.16, 0.46, 0.39]}, "the_cell's_lowest_and_highest_optical_vibration_per_cm": {"PBEsol": [74, 797]}, "gap_eV": {"r²SCAN+rVV10": 2.84, "PBEsol": 2.46, "LDA": 2.36, "HSE06": 4.01, "dielectric-dependent hybrid": 4.04}, "dielectric-dependent_hybrid's_share_of_exact_exchange": 0.174, "space_group": {"r²SCAN+rVV10": "P1, with a polar distortion", "PBEsol": "P1, with a polar distortion", "LDA": "P1, with a polar distortion"}, "a_b_c_A": {"r²SCAN+rVV10": [3.819, 3.845, 3.829], "PBEsol": [3.812, 3.843, 3.825], "LDA": [3.773, 3.798, 3.788]}, "angles_deg": {"r²SCAN+rVV10": [88.8, 90.1, 89.9], "PBEsol": [88.6, 90.1, 89.9], "LDA": [88.5, 90.1, 89.9]}, "volume_per_formula_unit_A3": {"r²SCAN+rVV10": 56.21, "PBEsol": 56.03, "LDA": 54.27}, "mean_polar_shift_of_Ti_along_a_b_c_A": {"r²SCAN+rVV10": [0.023, -0.02, 0.022], "PBEsol": [0.023, -0.032, 0.029], "LDA": [0.018, 0.0, 0.007]}, "polarisation_of_the_ions'_shifts_by_formal_charges_uC_per_cm2": {"r²SCAN+rVV10": 3.8, "PBEsol": 5.5, "LDA": 1.1}, "mean_angle_at_the_anions_that_join_octahedra_deg": {"r²SCAN+rVV10": 152.7, "PBEsol": 152.2, "LDA": 151.6}, "what_explains_them_in_r²SCAN+rVV10": {"by_element": {"Ca": {"mean_bond_A": 2.453, "shortest_bond_A": 2.282, "coordination": 7.4, "largest_shift_A": 0.34, "mean_PBEsol_born_charge_along_a_b_c_e": [2.39, 2.5, 2.42]}, "Ti": {"mean_bond_A": 1.951, "shortest_bond_A": 1.8, "coordination": 5.8, "largest_shift_A": 0.17, "mean_PBEsol_born_charge_along_a_b_c_e": [6.62, 6.32, 6.62]}, "Sc": {"mean_bond_A": 2.047, "shortest_bond_A": 2.014, "coordination": 6.0, "largest_shift_A": 0.05, "mean_PBEsol_born_charge_along_a_b_c_e": [5.19, 3.83, 5.22]}, "O": {"largest_shift_A": 0.58, "mean_PBEsol_born_charge_along_a_b_c_e": [-3.02, -2.86, -3.02]}, "F": {"largest_shift_A": 0.58, "mean_PBEsol_born_charge_along_a_b_c_e": [-1.3, -2.3, -1.35]}}, "framework's_bonds": {"ideal": 48, "lost": 0, "new": 0}, "valence_edge": {"over_the_mean_potential_at_the_oxygen_cores_eV": 121.84, "elements'_shares": {"O": 0.94}}, "conduction_edge": {"over_the_mean_potential_at_the_oxygen_cores_eV": 124.68, "elements'_shares": {"Ti": 0.95}}}, "changes": {"from": "perovskite CaTiO₃, stress-free", "1000 over the mean static permittivity": {"r²SCAN+rVV10": 4.1, "PBEsol": 6.2, "LDA": 0.6, "methods_agree_on_the_sign": "yes", "note": "In PBEsol this change is only an estimate, since a direction in the cell that it's compared with is too flat to resolve. With a force constant of 0.02 eV/Å² there, 1000 over that cell's permittivity is 0.2, but it could be from 0 to 0.9."}, "the permittivity between fields of ±1 MV/cm along the most polarisable axis": {"r²SCAN+rVV10": -32.0, "PBEsol": -40.0, "LDA": -18.0, "methods_agree_on_the_sign": "yes"}, "the gap, in eV": {"r²SCAN+rVV10": 0.0, "PBEsol": 0.03, "LDA": -0.06, "HSE06": 0.04, "dielectric-dependent hybrid": 0.18, "methods_agree_on_the_sign": "no"}}, "r²SCAN+rVV10_structure": {"cell_A": [[7.638, 0.005, -0.008], [0.005, 7.689, 0.083], [-0.008, 0.083, 7.658]], "fractional_positions": {"Ca": "0.9949 0.9802 0.9788; 0.9935 0.9674 0.4725; 0.9946 0.4732 0.9868; 0.9996 0.4819 0.4724; 0.5002 0.0171 0.0293; 0.5077 0.0278 0.5123; 0.5068 0.5257 0.0266; 0.5056 0.5193 0.5234", "Ti": "0.2508 0.2442 0.2562; 0.2609 0.2663 0.7592; 0.2478 0.7432 0.2476; 0.7500 0.2487 0.2492; 0.7588 0.2445 0.7465; 0.7496 0.7473 0.2520; 0.7472 0.7440 0.7545", "Sc": "0.2514 0.7446 0.7516", "O": "0.2105 0.2022 0.9973; 0.9995 0.2235 0.2955; 0.2863 0.0038 0.2978; 0.2882 0.2951 0.5011; 0.0010 0.3041 0.7244; 0.2903 0.8042 0.0073; 0.9968 0.7958 0.2167; 0.2126 0.5004 0.2027; 0.2027 0.7071 0.4913; 0.9908 0.7207 0.8051; 0.3045 0.4917 0.8011; 0.7878 0.2115 0.0001; 0.5000 0.2766 0.2054; 0.7145 0.0009 0.2901; 0.7113 0.2913 0.4992; 0.4963 0.1903 0.7747; 0.7969 0.0051 0.7082; 0.7041 0.7912 0.9998; 0.5004 0.7047 0.2805; 0.7860 0.5003 0.2085; 0.7932 0.7092 0.4970; 0.5081 0.7865 0.6912; 0.7041 0.4997 0.7892", "F": "0.1943 0.0085 0.6970"}}, "notes_on_the_results": {"doubts": ["The functionals differ more than twofold on the polarisation of its ions' shifts, so their static permittivities are for different states.", "In r²SCAN+rVV10 and PBEsol a field of 1 MV/cm seems to switch the cell to another polarisation or form, which may even lie slightly lower, so the permittivity between the fields includes that jump, and may not be reversible.", "In r²SCAN+rVV10, PBEsol and the LDA the cell is polar, so its permittivity may be a frozen ferroelectric's, and far from that at room temperature."]}, "run_times": ["a search with the learned potential PET-MAD (40 atoms): 276 s on 16 vCPUs (Intel Xeon).", "PBEsol relaxation in VASP, 7 runs (40 atoms): 360 to 1,268 s each on 32 vCPUs (AMD EPYC, Intel Xeon).", "PBEsol forces on displaced atoms in VASP, 13 runs (40 atoms): 1,286 to 2,231 s each on 32 vCPUs (AMD EPYC, Intel Xeon).", "r²SCAN+rVV10 relaxation in VASP (40 atoms): 816 s on 32 vCPUs (AMD EPYC).", "PBEsol permittivity and Born charges by perturbation theory in VASP, 2 runs (40 atoms): 1,450 to 2,241 s each on 32 vCPUs (AMD EPYC).", "r²SCAN+rVV10 forces on displaced atoms in VASP, 7 runs (40 atoms): 845 to 1,487 s each on 32 vCPUs (AMD EPYC, Intel Xeon).", "r²SCAN+rVV10 relaxation under constant forces in VASP, 6 runs (40 atoms): 883 to 1,985 s each on 32 vCPUs (AMD EPYC, Intel Xeon).", "PBEsol relaxation under constant forces in VASP, 2 runs (40 atoms): 477 to 802 s each on 32 vCPUs (AMD EPYC, Intel Xeon).", "LDA relaxation in VASP (40 atoms): 558 s on 32 vCPUs (Intel Xeon).", "LDA forces on displaced atoms in VASP, 5 runs (40 atoms): 291 to 1,371 s each on 32 vCPUs (AMD EPYC, Intel Xeon).", "LDA permittivity and Born charges by perturbation theory in VASP (40 atoms): 1,026 s on 32 vCPUs (AMD EPYC).", "LDA relaxation under constant forces in VASP, 2 runs (40 atoms): 705 to 1,086 s each on 32 vCPUs (AMD EPYC).", "r²SCAN+rVV10 levels on a fine mesh in VASP (40 atoms): 974 s on 32 vCPUs (AMD EPYC).", "PBEsol levels on a fine mesh in VASP, 2 runs (40 atoms): 655 to 669 s each on 32 vCPUs (AMD EPYC).", "LDA levels on a fine mesh in VASP (40 atoms): 581 s on 32 vCPUs (AMD EPYC).", "HSE06 single point in VASP (40 atoms): 1,116 s on 32 vCPUs (AMD EPYC).", "dielectric-dependent hybrid single point in VASP (40 atoms): 826 s on 32 vCPUs (AMD EPYC)."]}